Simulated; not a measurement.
{"formula": "Ga3AlN4", "space_group": "Pm", "property": "Seebeck coefficient against doping and temperature", "of": {"carriers": "electrons"}, "method": {"name": "Boltzmann equation at a constant relaxation time, on r²SCAN's bands with spin–orbit coupling", "program": "The DFT code and BoltzTraP2 26.3.1"}, "notes": ["BoltzTraP2 interpolated the bands from 255 k-points that symmetry leaves distinct, and misses further points near the edges by about 1 meV.", "Each mass is that of one parabolic band with as many electrons and the same conductivity or Seebeck coefficient.", "The values without an axis are for grains of all orientations side by side. In so low a symmetry the axes are the conductivity's principal ones, which are found anew at each doping and temperature.", "While one sign of carrier conducts, the coefficient depends on how the relaxation time changes with energy, and not on its length. The second set of values has scattering in proportion to the density of states, which in doped crystals missed measurements by more, nearly always falling short, and sometimes had the wrong sign.", "The highest power factor is sought among the dopings of 10¹⁷ to 10²¹ per cm³ that give the coefficient the carriers' own sign, and leave the Fermi level within 0.5 eV of the gap.", "Doping only moves the Fermi level in the static crystal's bands, which is crude at 10²¹ per cm³. Phonon drag and polarons are left out, and whether the crystal can be so doped or so heated isn't calculated.", "The remaining notes are on the crystal's structure and ground state.", "The gap in r²SCAN is typically 20 to 30% too narrow, by our tests."], "caution": "Some of these results are doubtful; see the notes after them.", "structure": {"cell": {"a": 5.139, "b": 3.163, "c": 5.477, "beta": 90.04}, "sites": [["Ga", "1a", 0, 0, 0], ["Ga", "1a", 0.4994, 0, 0.6653], ["Ga", "1b", 0.0001, 0.5, 0.4964], ["Al", "1b", 0.4987, 0.5, 0.1642], ["N", "1a", 0.3819, 0, 0.0055], ["N", "1a", 0.879, 0, 0.6653], ["N", "1b", 0.3798, 0.5, 0.4909], ["N", "1b", 0.8675, 0.5, 0.1642]], "relaxed_in": "r²SCAN", "starting_structure": "a calculated one from the Materials Project"}, "values": {"net_doping_per_cm3": [1e+18, 1e+19, 1e+20, 1e+21], "seebeck_coefficient_microvolt_per_K": {"300 K": [-302, -127, -34, null], "600 K": [-392, -203, -66, null], "900 K": [-447, -254, -96, null]}, "seebeck_coefficient_with_scattering_by_density_of_states_microvolt_per_K": {"300 K": [-253, -90, -16, null], "600 K": [-341, -156, -34, null], "900 K": [-392, -202, -54, null]}, "seebeck_coefficient_by_axis_microvolt_per_K": {"best conducting": {"300 K": [-302, -127, -34, null], "600 K": [-392, -203, -66, null], "900 K": [-447, -254, -96, null]}, "second": {"300 K": [-302, -127, -34, null], "600 K": [-392, -203, -66, null], "900 K": [-447, -254, -96, null]}, "third": {"300 K": [-302, -127, -34, null], "600 K": [-392, -203, -66, null], "900 K": [-447, -254, -96, null]}}, "conductivity_over_relaxation_time_1e18_per_ohm_m_s": {"300 K": [0.12, 1.2, 10, null], "600 K": [0.12, 1.1, 10, null], "900 K": [0.11, 1.1, 9.8, null]}, "conductivity_over_relaxation_time_by_axis_1e18_per_ohm_m_s": {"best conducting": {"300 K": [0.13, 1.2, 11, null], "600 K": [0.12, 1.2, 10, null], "900 K": [0.12, 1.1, 10, null]}, "second": {"300 K": [0.12, 1.2, 10, null], "600 K": [0.12, 1.1, 9.9, null], "900 K": [0.11, 1.1, 9.7, null]}, "third": {"300 K": [0.12, 1.2, 9.9, null], "600 K": [0.11, 1.1, 9.7, null], "900 K": [0.11, 1.1, 9.5, null]}}, "fermi_level_above_the_conduction_band_bottom_eV": {"300 K": [-0.02, 0.07, 0.31, null], "600 K": [-0.1, 0.03, 0.31, null], "900 K": [-0.21, -0.01, 0.29, null]}, "conductivity_mass_in_electron_masses": {"300 K": [0.23, 0.24, 0.28, null], "600 K": [0.24, 0.25, 0.28, null], "900 K": [0.25, 0.26, 0.29, null]}, "seebeck_mass_in_electron_masses": {"300 K": [0.22, 0.23, 0.24, null], "600 K": [0.23, 0.23, 0.24, null], "900 K": [0.23, 0.23, 0.25, null]}, "highest_power_factor_over_relaxation_time_1e10_W_per_m_K2_s": {"300 K": 1.9, "600 K": 5.3, "900 K": 9.5}, "doping_at_that_power_factor_per_cm3": {"300 K": 9e+18, "600 K": 3e+19, "900 K": 5e+19}, "seebeck_coefficient_at_that_power_factor_microvolt_per_K": {"300 K": -135, "600 K": -133, "900 K": -136}, "gap_of_these_bands_eV": 2.89}, "ground_state": {"method": "r²SCAN", "program": "dft", "energy_above_hull_meV_per_atom": 4, "magnetic_order": "none"}, "notes_on_the_results": {"notes": ["The bands have a gap of 2.89 eV, against a gap of 2.89 eV without spin–orbit coupling.", "Within 0.3 eV of their bottom, the conduction bands have minima at Γ (one valley).", "A null Seebeck coefficient at one doping is where the Fermi level would lie over 0.5 eV beyond the gap, which wasn't calculated.", "The remaining notes are on the crystal's structure and ground state.", "An estimate puts this formula's other structure higher. It rests on a stored DFT result in the DFT code's r²SCAN."], "on_the_method": {"known_error": "In our only tests with gaps over 1 eV in r²SCAN, on three oxides and TiCoSb, whose gaps reach 2.2 eV, it fell short of all 14 measured coefficients, typically by a third."}}, "run_times": {"this_property": ["r²SCAN+SOC single point with band energies, 3 runs (8 atoms, 90 k-points): from 25 s (bands at 54 k-points) to 55 s (bands at 104 k-points) on 4 vCPUs (Intel Xeon), summing to 2.0 min.", "BoltzTraP2, band interpolation and Boltzmann transport (8 atoms, 14 bands, 255 irreducible k-points): 10 s on 4 vCPUs (Intel Xeon).", "BoltzTraP2, band interpolation and search for valleys (8 atoms, 14 bands, 255 irreducible k-points): 5 s on 4 vCPUs (AMD EPYC).", "Together these used 9.0 vCPU-minutes."]}}